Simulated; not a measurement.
{"formula": "K2AuP", "space_group": "Cmcm", "property": "point defect", "of": {"defect": "Mn on Au's site"}, "method": {"name": "HSE06 supercell at one k-point, with the atoms held where r²SCAN+rVV10 left them after a search in PBEsol, and corrected for its size", "program": "VASP 6.6.1, with our DFT code for the band gap and the permittivities, and pydefect 0.10.1 for the correction", "known_error": "Twelve levels of V to Ni in five semiconductors, none an oxide or halide, lay 0.2 eV too near the valence band on average and up to 0.75."}, "notes": ["Charges from +4 to −2 were calculated, in a supercell of 48 atoms whose images lie 9.7 Å apart. There, at one mean-value k-point, away from Γ, VASP relaxed 35 defect structures with PBEsol, and then, with r²SCAN+rVV10, the best at each charge that the defect held. A relaxation stops, often at its first step in the second functional, once it is predicted to gain under 4 meV more in the first or 8 meV in the second, and that gain is counted. One that runs out of steps may have up to 50 meV left. The size correction (after Kumagai and Oba) uses a static permittivity of 7.5 to 15.5 by axis.", "Where Mn has a partly filled d or f shell, its levels are less sure, since its structures and spins come from semilocal functionals, and a hybrid too can misplace such a shell.", "Only the nearest neighbours are listed, so longer bonds may be left out.", "The remaining notes are on the crystal's structure and ground state.", "The gap in r²SCAN+rVV10 is typically 20 to 30% too narrow, by our tests."], "values": {"host_band_gap_eV": 1.49, "stable_charges": [1, 0], "transition_levels": [{"charges": "+1/0", "above_valence_band_eV": 0.8, "below_conduction_band_eV": 0.69}]}, "structure": {"cell": {"a": 9.68, "b": 7.396, "c": 6.086}, "sites": [["K", "8g", 0.1716, 0.3541, 0.25], ["Au", "4a", 0, 0, 0], ["P", "4c", 0, 0.7485, 0.25]], "relaxed_in": "r²SCAN+rVV10", "starting_structure": "a measured one from the Crystallography Open Database"}, "ground_state": {"method": "r²SCAN+rVV10", "program": "our DFT code", "energy_above_hull_meV_per_atom": 0, "magnetic_order": "none"}, "notes_on_the_results": {"notes": ["VASP then ran HSE06 on four of the defect's structures and on the perfect cell, with the atoms held. Those are the states that were stable in r²SCAN or might become so, with any other spin that lay lowest in PBEsol but that neither of the two could hold, and the hybrid hasn't tested any other charge. The valence-band top is the perfect cell's highest level, moved by r²SCAN's step from its k-point to the true top, and the gap of 1.5 eV is HSE06's by our DFT code. These values leave out spin–orbit coupling, which narrows the ground state's gap by 0.10 eV.", "As the Fermi level rises through the gap, the defect's charge goes from +1 to 0. (+1/0) lies 0.80 eV above the valence-band top and 0.69 eV below the conduction-band bottom. No negative state was found to be stable in the gap.", "Counting from the valence-band top, the study from r²SCAN+rVV10's energies, in the same gap, has (+1/0) at 0.73 eV.", "At a charge of +1, with five unpaired electrons and 96% of the atoms' spin on one Mn, it has 2 P at 2.34 Å and 2 Au at 2.83 Å, where Au had 2 P at 2.40 Å. At a charge of 0, with four unpaired electrons and 96% of the atoms' spin on one Mn, it has 2 P at 2.32 Å, where Au had 2 P at 2.40 Å.", "In HSE06 some of the charge is in a band at a charge of +2 and −2, so those are left out."]}, "run_times": {"this_property": ["Our DFT code, r²SCAN single point, 2 runs (8 atoms): 8 s (48 k-points) and 9 s (180 k-points) on 4 vCPUs (AMD EPYC).", "Our DFT code, r²SCAN single point with band energies, 2 runs (8 atoms, 48 k-points): 8 s (bands at 8 k-points) and 9 s (bands at 70 k-points) on 4 vCPUs (AMD EPYC).", "Our DFT code, HSE06 single point with band energies (8 atoms, 105 k-points, bands at 1 k-point): 71 s on 16 vCPUs (AMD EPYC).", "Our DFT code, r²SCAN single point with band energies (8 atoms, 105 k-points, bands at 4 k-points): 8 s on 4 vCPUs (AMD EPYC).", "Our DFT code, r²SCAN DFPT Γ-point phonons, permittivity and Born charges with their ground state (8 atoms, 5×5×5 k-mesh, further k-points of its own for the field's response): 44 s on 16 vCPUs (AMD EPYC).", "pydefect, finite-size charge corrections, 40 runs: 2 to 3 s each on 4 vCPUs, summing to 89 s.", "Its runs, timed or not, include those on the perfect crystal, and the semilocal search for the defect's structures."]}}